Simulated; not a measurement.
{"formula": "YPtGa3", "space_group": "I4mm", "property": "optical response and colour of a metal", "method": {"name": "r²SCAN", "program": "dft", "known_error": "In our tests on 21 metals, its reflectance near 633 nm missed the measured one by 4 percentage points in the median, but by 19 to 28 in copper, TiN and AuAl₂, and in an earlier test by 38 in VN."}, "notes": ["The spectrum is that of independent particles, without local fields or spin–orbit coupling. The free electrons' damping isn't calculated, but taken as 0.1 eV. The transitions between bands are smeared by 0.1 eV, and their lifetimes, which would smooth peaks and dips, are left out.", "A reflectance is a flat surface's at normal incidence, and the colour is that of its mirror reflection in daylight. They and ε are means over polarisations. The film is free-standing and has that mean ε, and the sunlight is AM1.5G. The sphere is far smaller than the wavelength, and a value for a range is a mean over photon energy. The dip is the lowest clear local minimum from 390 to 750 nm, and its place is only rough.", "The lowest plasmon is taken as the first energy at which ε₁ rises through zero with an ε₂ under 2, or under 5 if that zero is sharp. The strongest peak of energy loss can lie far higher. Over 8 eV ε₁ often grazes zero, so the plasmon can be many eV wide, and another zero could have counted. Its energy hasn't been tested against measurement."], "structure": {"cell": {"a": 4.196, "c": 10.653}, "sites": [["Y", "2a", 0, 0, 0], ["Pt", "2a", 0, 0, 0.3637], ["Ga", "2a", 0, 0, 0.5903], ["Ga", "4b", 0, 0.5, 0.239]], "relaxed_in": "r²SCAN", "starting_structure": "a calculated one from the Alexandria database"}, "values": {"unscreened_plasma_energy_of_free_electrons_eV": 5.22, "least_unscreened_plasma_energy_over_polarisations_eV": 5.03, "polarisation_of_plasmon_and_onset": "none, as they are those of the mean ε", "lowest_plasmon_eV": 14.54, "interband_onset_eV": null, "reflectance_percent": {"450 nm": 52, "550 nm": 59, "633 nm": 59, "650 nm": 59}, "permittivity_at_633_nm": {"ε1": -4.9, "ε2": 24}, "dip_in_reflectance": {"wavelength_nm": 400, "reflectance_percent": 49}, "interband_ε2": {"0.5 eV": 38, "0.75 eV": 50, "1 eV": 38, "1.25 eV": 25, "1.5 eV": 25, "2 eV": 23, "3 eV": 13, "5 eV": 8.1}, "plasmonic_quality_−ε1/ε2_at_633_nm": 0.2, "colour_CIELAB": {"L*": 81, "a*": -1, "b*": 5, "C*": 6}, "sunlight_absorbed_by_an_opaque_piece_percent": 38, "daylight_through_a_10_nm_film_percent": 22, "width_of_hyperbolic_range_eV": 0.0, "absorption_of_a_small_sphere_in_water_um2_per_um3": {"400 to 700 nm": 16, "700 to 1350 nm": 5.1}, "mean_interband_ε2_from_800_to_2500_nm": 36}, "ground_state": {"method": "r²SCAN", "program": "dft", "energy_above_hull_meV_per_atom": 13, "magnetic_order": "none"}, "notes_on_the_results": {"notes": ["The free electrons' plasma energy is 5.22 eV (5.3 across c and 5.0 along c). The mean ε₁ first rises through zero at 1.47 eV, but with an ε₂ of 25 that is too damped to count as a plasmon. The lowest zero that is sharp, or has little loss, is the plasmon at 14.54 eV.", "Up to 8 eV, the mean ε₂ of the transitions between bands has a local peak of 50 at 0.8 eV. It is already over 1 at 0.3 eV, the lowest energy that is looked at, so no onset is given. A clear window, in which it stays under 1 just above the plasmon, is looked for only where the plasmon lies under 5 eV.", "At 633 nm, by axis, ε is −7.6 + 29i across c and 0.45 + 15i along c. Depending on the polarisation, it reflects 64% across c and 48% along c, a contrast of 16 points.", "The absorption of a small sphere of it in water has no strong, clear peak between 0.5 and 5 eV, but rises to 66 μm² per μm³ by 5 eV. The sphere's plasmon needs ε₁ near −3.5 and a small ε₂.", "From 1.89 eV to 3.22 eV, ε₁ is negative for one polarisation and positive for another, and that is the widest of several such stretches. But to count as hyperbolic it has to be larger in size than ε₂ in both, and no such range is 0.05 eV wide. Within that stretch it comes nearest at 2.60 eV, where ε is −6.5 + 14i across c and 2.8 + 16i along c."]}, "run_times": {"this_property": ["r²SCAN single point with independent-particle optics (5 atoms, 800 k-points, 38 empty bands): 17 min on 4 vCPUs (Intel Xeon)."]}}